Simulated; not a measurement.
{"formula": "Gd2IrO6", "space_group": "P2_12_12_1", "property": "surface energy and band edges", "of": {"face": "(0 1 0)", "termination": "Gd, with O at 0.61 Å beneath it as cut"}, "method": {"name": "r²SCAN on a slab, with HSE06 for the band edges that are marked so", "program": "dft", "known_error": "Magnets with a gap are untested, and on ten faces of other crystals ionisation energies were on average 0.8 eV too low in r²SCAN and 0.4 eV off in HSE06, and up to 1.7 and 1.1 too low."}, "notes": ["The slab was started in the crystal's magnetic order, and no other was tried at the face.", "The band edges are the crystal's own, and leave out the face's states in the gap.", "The moments are sizes, for each element's outermost atoms, however deep those lie. Each is within a sphere whose radius is about 0.4 of its atom's shortest bond, so a change in that bond at the face changes the value by that alone.", "The cut breaks 15.2 Gd–O (2.31 to 2.44 Å) bonds per nm², for the two new faces together.", "The slab's atoms weren't shaken in DFT, so any distortion that orders the orbitals at the face may have been missed. In our tests with a U on six faces whose ions have a choice of orbitals, shaking lowered two surface energies, by 12 and 23%.", "The slab is bare and stoichiometric. A learned potential (PET-OMat, with Tb for Gd) chose its cut and starting positions, from which r²SCAN relaxed it, with its middle held. A reconstruction may have been missed.", "The remaining notes are on the crystal's structure and ground state.", "With spin–orbit coupling a gap in r²SCAN is usually too narrow, so it needn't be nearer the real one than the gap without.", "The magnetic orders were compared without spin–orbit coupling, which is strong on Ir, and can change which is lowest.", "r²SCAN can choose the wrong magnetic order, or give one to a crystal that really has none."], "caution": "The crystal's structure or ground state is in some doubt; see the notes after the results.", "values": {"surface_energy_J_per_m2": 1.2, "ionisation_energy_eV": 4.38, "electron_affinity_eV": 3.35, "ionisation_energy_hse06_eV": 5.23, "electron_affinity_hse06_eV": 3.01, "gap_at_face_eV": 0.56, "filled_surface_states_above_valence_top_eV": 0.2, "empty_surface_states_below_conduction_bottom_eV": 0.26, "tensile_surface_stress_averaged_over_directions_N_per_m": -0.1, "outer_atoms_move_out_from_slab_middle_A": {"Gd": -0.38}, "moment_within_spheres_of_topmost_atoms_μB": {"Gd": 6.76, "Ir": 1.07}, "their_moment_within_spheres_in_the_crystal_μB": {"Gd": 6.86, "Ir": 1.09}}, "structure": {"cell": {"a": 5.303, "b": 9.189, "c": 9.9}, "sites": [["Gd", "4a", 0.0232, 0.1022, 0.4652], ["Gd", "4a", 0.0379, 0.2183, 0.8689], ["Ir", "4a", 0.0447, 0.4962, 0.3534], ["O", "4a", 0.0703, 0.8477, 0.0232], ["O", "4a", 0.1597, 0.941, 0.2928], ["O", "4a", 0.1763, 0.6338, 0.8185], ["O", "4a", 0.1846, 0.6404, 0.2374], ["O", "4a", 0.2303, 0.1122, 0.0705], ["O", "4a", 0.2499, 0.589, 0.4956]], "relaxed_in": "r²SCAN", "starting_structure": "a guess, made by putting other elements into another crystal's structure, and relaxing or resizing it with learned potentials", "slab": {"atoms": 216, "thickness_A": 27.6, "surface_cell": {"a": 9.9, "b": 10.61, "gamma": 90.0}}}, "ground_state": {"method": "r²SCAN", "program": "dft", "energy_above_hull_meV_per_atom": 0, "magnetic_order": "antiferromagnetic"}, "notes_on_the_results": {"notes": ["The values leave out spin–orbit coupling, which takes the crystal's gap from 1.02 to 0.81 eV, and can move both band edges.", "The remaining notes are on the crystal's structure and ground state.", "The ground state's band edges weren't searched for again with spin–orbit coupling, so its gap with that may be too wide.", "Without a U, the gap in r²SCAN of a compound with moments on an open d shell can be several times too narrow."]}, "run_times": {"this_property": ["The learned potential PET-OMat, first guess at the structure, which DFT may not use (72 atoms): 13 s on 4 vCPUs (AMD EPYC).", "The learned potential PET-OMat, screening and relaxations of candidate slabs, 6 runs: from 9 s (at most 96 atoms) to 9.4 min (at most 200 atoms, 5 faces) on 16 vCPUs, summing to 22 min.", "r²SCAN relaxation in a fixed cell, 5 runs (144 atoms, 4 k-points, spin-polarised, cell with vacuum): from 4.8 min (8 steps) to 26 min (11 steps) on 16 vCPUs, summing to 66 min.", "r²SCAN relaxation in a fixed cell, 5 runs (216 atoms, spin-polarised, cell with vacuum): from 11 min (6 k-points, 7 steps) to 33 min (9 k-points, 8 steps) on 32 vCPUs (Intel Xeon), summing to 94 min.", "r²SCAN single point, 16 runs (spin-polarised): from 2.4 min (144 atoms, 4 k-points, cell with vacuum) to 18 min (216 atoms, 9 k-points, cell with vacuum) on 16 vCPUs, summing to 2.2 h.", "r²SCAN single point, 2 runs (216 atoms, 12 k-points, spin-polarised, cell with vacuum): 15 to 20 min each on 32 vCPUs (Intel Xeon).", "r²SCAN single point with band energies, 4 runs (spin-polarised): from 72 s (72 atoms, 8 k-points, bands at 1 k-point) to 54 min (216 atoms, 6 k-points, bands at 12 k-points, cell with vacuum) on 16 vCPUs (Intel Xeon), summing to 1.9 h.", "r²SCAN single point with band energies, 2 runs (216 atoms, 12 k-points, bands at 14 k-points, spin-polarised, cell with vacuum): 22 to 23 min each on 32 vCPUs (Intel Xeon).", "HSE06 single point with band energies (72 atoms, 4 k-points, bands at 3 k-points, spin-polarised): 3.5 min on 32 vCPUs (AMD EPYC).", "HSE06 single point, out of memory, 2 runs (144 atoms, 4 k-points, spin-polarised, cell with vacuum): 1.9 to 2.5 min each on 16 vCPUs (Intel Xeon).", "HSE06 single point, 3 runs (144 atoms, 4 k-points, spin-polarised, cell with vacuum): 17 to 20 min each on 32 vCPUs (Intel Xeon), summing to 54 min.", "Together these used 215 vCPU-hours.", "These runs were for 5 cuts of its faces together."]}}